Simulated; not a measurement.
{"material": "amorphous SiO₂/largely crystalline HfO₂ with an oxide layer of 50% Gd and 50% Sc, at 3.6×10¹⁴ cations/cm²", "family": "thinner and thicker dipole layers between amorphous silica and largely crystalline hafnia", "design": {"dopant": "Gd", "codopant": "Sc", "share": 50, "cations": 4}, "added_cations_1e14_per_cm2": {"Gd": 1.81, "Sc": 1.81}, "method": "Learned potentials made this structure. NEP89 quenched the two films, and PET-MAD relaxed them, and then, with every mass set to 25 u, melted the middle of the stack at 5000 K, held it at 3200 K for 4.5 ps, cooled it to 1400 K in 9 ps and then to 100 K, and relaxed it. r²SCAN in VASP at 420 eV (PAW, Γ point, dipole correction) then relaxed it for up to 12 steps, towards 0.12 eV/Å. Atoms tagged 0 stayed where the potentials put them, and those tagged 2 moved as one body. A threshold shift is the vacuum step of a blank, which is the same stack with a layer of HfO₂, less this stack's. The learned potential is poor for open 4f shells, so it melted Y in place of Gd, and only the DFT relaxation tells the two apart. There Gd is trivalent, with its 4f electrons held in the core, so their levels are left out of the gap. Our DFT code has no PAW file of Eu, Gd or Yb with 4f in the core, so VASP calculated these cells. The undoped ones are our DFT code's. The blank's layer has as many cations as this one. What HSE06 adds to the blank is taken from a blank with eight. No cell was tested for whether bonds still join the silica to the hafnia.", "check_against_measurements": "At this dose the method failed its check. With La, Al and Y, mean shifts from the blank were 0.165 V off, where predicting no shift gives 0.166, though the three came out in the measured order. From the stack with no layer, which wasn't the check's zero, they were 0.05 V off. The measured values were interpolated or scaled from other doses, and the other elements and quantities are unchecked at this one. Measured with Gd alone, in other stacks: about −0.35 V from a cap of unknown dose, though +0.11 V without the gate's silicon overlayer (Caraveo-Frescas et al., Applied Physics Letters, 2012). Measured with Sc alone, in other stacks: −0.05 V for a whole film of its oxide, with fixed charge taken out (Adachi et al., ECS Transactions 11(4), 157, 2007).", "limits": "There is no silicon channel, gate metal or fixed charge, and the layer was put at the interface by hand. The potentials have no explicit long-range electrostatics. PET-MAD's energies favour large dipoles more than r²SCAN's do, so it probably exaggerates differences between layers. The slab's free faces can set its gap. The melt's height is fixed by an assumed volume for each oxide, which the added thickness mostly repeats.", "note": "This is one small glass. Its step scatters from glass to glass by 0.6 to 1.2 V, depending on the layer, so only the mean of many is a prediction. A state's shares are of its weight inside VASP's PAW spheres, and another division would give other shares.", "zero_of_the_shifts": "The blank only adds HfO₂ to HfO₂, which should shift nothing, yet its vacuum step lies 0.21 ± 0.05 V from that of the stack with no layer, for an unknown cause. So the zero of these shifts is unsure by about that much, and those from the blank were mostly more negative than the measured ones. This layer's mean shift is negative from the blank and positive from the stack with no layer, so the calculation doesn't show which way it moves a threshold.", "threshold_shift_of_all_cells_V": {"mean": -0.132, "standard_error": 0.083, "cells": 128, "mean_from_the_stack_with_no_layer": 0.081}, "r2SCAN": {"vacuum_step_hafnia_less_silica_eV": -1.371, "slab_gap_eV": 4.14, "highest_filled_state_shares": {"O": 0.94, "Si": 0.0, "Hf": 0.06, "Sc": 0.0, "Gd": 0.0}, "lowest_empty_state_shares": {"O": 0.16, "Si": 0.0, "Hf": 0.79, "Sc": 0.02, "Gd": 0.03}, "threshold_shift_V": -0.161, "largest_force_left_eV_per_angstrom": 0.242, "dopants": {"Gd": {"effective_coordination_number": 5.3, "oxygen_bond_angstrom": 2.319, "share_of_its_oxygens_on_Si": 0.45, "share_of_its_oxygens_on_Hf": 0.64}, "Sc": {"effective_coordination_number": 4.37, "oxygen_bond_angstrom": 2.05, "share_of_its_oxygens_on_Si": 0.62, "share_of_its_oxygens_on_Hf": 0.5}}, "Si_O_Si_bridges": 41, "oxygens_on_one_Si": 15, "O_O_bonds": 0}, "structure_from_the_learned_potentials": {"cell_angstrom": [10.5, 10.5, 28.0], "elements": "O O O O O O Si O Si Si Si O O O O O Si Si Si O O O O O O Si Si Si O O O Si O O O O Si O O O O Si O O O O Si Si O O Si Si O O Si O O O O O Si Si Si Si O O O Si O O O Si O O Hf O O Hf Hf Hf O O O Hf O O O O Hf O O O Hf O O Hf O O O O Hf O Hf O O Hf O O O O O O Hf Hf Hf O Hf Hf O O O Hf Hf O Hf O O O Hf O Hf O O O O O O O O Hf Hf O O Hf O Sc O O Gd O Sc O Gd O", "tags": "0100011001001011101011011001110111101000011011110111000011000001101010102222111211211221221221212221112212222111221111111222111212112121212222111111111111", "positions_angstrom": [[2.609, 7.785, 8.416], [8.588, 5.579, 12.205], [5.663, 5.964, 8.633], [4.306, 8.141, 6.468], [8.296, 1.01, 6.305], [6.052, 5.733, 11.682], [7.769, 1.65, 11.895], [8.242, 5.737, 7.628], [5.286, 4.387, 8.567], [1.407, 1.963, 10.734], [10.488, 8.053, 6.582], [6.395, 3.799, 7.558], [2.263, 5.236, 9.351], [2.153, 3.563, 5.848], [5.508, 3.699, 9.949], [9.526, 9.305, 10.148], [2.343, 6.788, 9.806], [8.825, 5.439, 6.142], [0.381, 8.48, 9.737], [3.838, 4.085, 7.905], [4.668, 1.235, 10.255], [3.379, 6.811, 11.091], [0.274, 1.742, 6.138], [8.767, 2.781, 12.479], [7.201, 8.013, 12.215], [6.728, 1.001, 6.635], [0.624, 3.317, 6.382], [5.062, 2.619, 11.023], [7.761, 6.783, 9.94], [8.212, 1.303, 10.354], [6.477, 1.127, 8.263], [5.699, 0.231, 9.431], [2.32, 1.348, 11.933], [6.443, 9.855, 10.562], [7.43, 4.316, 14.164], [6.797, 8.0, 7.652], [1.521, 3.819, 9.272], [1.538, 8.068, 6.064], [9.853, 0.628, 8.333], [2.889, 5.972, 6.393], [6.051, 10.086, 6.211], [1.678, 8.673, 15.139], [2.248, 2.316, 9.362], [4.785, 4.361, 5.488], [3.991, 3.515, 11.893], [0.848, 7.075, 10.426], [7.093, 8.828, 15.697], [9.473, 0.414, 9.878], [9.567, 6.902, 5.844], [0.875, 3.544, 10.804], [6.512, 9.516, 12.246], [7.441, 6.555, 11.524], [9.976, 4.324, 5.813], [4.895, 9.647, 8.533], [7.15, 6.618, 8.446], [6.222, 2.207, 5.651], [0.16, 8.189, 15.258], [1.674, 9.38, 10.297], [7.487, 4.775, 5.379], [0.604, 3.731, 7.937], [3.409, 4.463, 6.371], [5.507, 8.925, 7.214], [6.265, 3.812, 5.937], [8.728, 4.258, 13.191], [2.264, 9.4, 13.764], [0.049, 7.833, 8.234], [7.607, 0.225, 12.631], [2.859, 7.511, 6.833], [0.15, 1.016, 10.778], [9.984, 9.557, 6.233], [6.305, 2.333, 11.974], [9.77, 0.587, 6.726], [8.78, 3.743, 20.607], [1.787, 8.994, 20.614], [7.03, 10.408, 21.092], [3.53, 1.348, 22.621], [8.368, 5.193, 16.763], [1.882, 9.257, 18.358], [1.662, 5.893, 18.279], [5.282, 2.495, 22.195], [2.156, 9.686, 16.368], [5.748, 8.779, 16.647], [3.536, 9.039, 22.572], [8.735, 9.473, 18.447], [5.252, 6.066, 17.082], [1.783, 6.272, 20.804], [7.033, 6.599, 22.616], [4.855, 0.844, 16.552], [7.032, 5.158, 21.091], [1.783, 3.744, 20.61], [0.513, 5.725, 16.5], [5.285, 3.741, 20.608], [3.531, 10.407, 21.096], [6.764, 2.657, 18.29], [8.782, 8.992, 20.61], [0.424, 3.827, 15.844], [0.033, 6.599, 22.618], [5.28, 1.021, 20.806], [7.032, 1.349, 22.617], [10.44, 5.026, 18.98], [3.649, 5.731, 15.582], [3.003, 4.739, 13.927], [8.781, 2.496, 22.192], [3.533, 3.79, 22.566], [3.559, 5.187, 19.039], [1.784, 7.743, 22.196], [1.782, 1.022, 20.806], [0.031, 1.35, 22.619], [3.534, 6.597, 22.617], [3.717, 10.226, 18.924], [2.768, 7.44, 15.317], [3.028, 7.568, 18.309], [0.032, 10.409, 21.095], [3.532, 5.158, 21.09], [6.726, 5.472, 15.539], [8.363, 7.615, 18.174], [5.394, 1.061, 18.413], [4.29, 5.542, 12.398], [6.968, 5.123, 19.02], [4.829, 9.644, 12.518], [6.951, 10.284, 18.967], [5.283, 7.744, 22.192], [1.782, 2.495, 22.194], [0.031, 9.04, 22.57], [5.243, 4.263, 18.354], [5.156, 6.12, 14.239], [1.81, 2.5, 15.254], [8.782, 1.019, 20.804], [9.539, 7.09, 16.597], [5.28, 8.993, 20.607], [3.686, 2.499, 16.201], [2.507, 4.463, 16.773], [5.283, 6.27, 20.802], [0.08, 10.212, 18.906], [7.03, 9.041, 22.567], [5.109, 3.907, 16.095], [7.032, 3.792, 22.568], [7.698, 7.293, 15.423], [0.029, 3.791, 22.565], [0.032, 5.159, 21.092], [8.783, 7.744, 22.195], [8.783, 6.271, 20.804], [0.542, 7.7, 18.022], [8.624, 3.939, 18.403], [4.021, 1.652, 14.324], [2.839, 9.796, 11.854], [8.328, 9.588, 16.45], [10.068, 4.273, 14.119], [5.166, 7.846, 18.523], [4.047, 2.564, 18.25], [2.714, 2.715, 13.395], [6.474, 9.396, 14.326], [4.424, 9.958, 14.837], [9.801, 2.924, 17.159]]}, "structure_after_r2SCAN": {"cell_angstrom": [10.5, 10.5, 28.0], "elements": "O O O O O O Si O Si Si Si O O O O O Si Si Si O O O O O O Si Si Si O O O Si O O O O Si O O O O Si O O O O Si Si O O Si Si O O Si O O O O O Si Si Si Si O O O Si O O O Si O O Hf O O Hf Hf Hf O O O Hf O O O O Hf O O O Hf O O Hf O O O O Hf O Hf O O Hf O O O O O O Hf Hf Hf O Hf Hf O O O Hf Hf O Hf O O O Hf O Hf O O O O O O O O Hf Hf O O Hf O Sc O O Gd O Sc O Gd O", "tags": "0100011001001011101011011001110111101000011011110111000011000001101010102222111211211221221221212221112212222111221111111222111212112121212222111111111111", "positions_angstrom": [[2.609, 7.785, 8.416], [8.583, 5.737, 12.165], [5.663, 5.964, 8.633], [4.306, 8.141, 6.468], [8.296, 1.01, 6.305], [6.045, 5.799, 11.601], [7.733, 1.738, 11.838], [8.242, 5.737, 7.628], [5.286, 4.387, 8.567], [1.368, 1.939, 10.671], [10.488, 8.053, 6.582], [6.395, 3.799, 7.558], [2.23, 5.264, 9.369], [2.153, 3.563, 5.848], [5.55, 3.688, 9.939], [9.467, 9.34, 10.139], [2.307, 6.833, 9.785], [8.825, 5.439, 6.142], [0.336, 8.542, 9.711], [3.838, 4.085, 7.905], [4.601, 1.272, 10.197], [3.377, 6.918, 11.031], [0.274, 1.742, 6.138], [8.657, 2.947, 12.388], [7.141, 8.105, 12.201], [6.728, 1.001, 6.635], [0.624, 3.317, 6.382], [5.001, 2.638, 11.005], [7.769, 6.864, 9.914], [8.174, 1.418, 10.287], [6.477, 1.127, 8.263], [5.669, 0.262, 9.422], [2.301, 1.39, 11.873], [6.442, 9.953, 10.567], [7.338, 4.53, 14.075], [6.797, 8.0, 7.652], [1.512, 3.834, 9.27], [1.538, 8.068, 6.064], [9.853, 0.628, 8.333], [2.889, 5.972, 6.393], [6.051, 10.086, 6.211], [1.518, 8.908, 14.98], [2.192, 2.302, 9.297], [4.785, 4.361, 5.488], [3.927, 3.601, 11.797], [0.84, 7.166, 10.442], [6.973, 9.118, 15.521], [9.408, 0.454, 9.868], [9.567, 6.902, 5.844], [0.911, 3.544, 10.821], [6.49, 9.635, 12.268], [7.411, 6.673, 11.487], [9.976, 4.324, 5.813], [4.895, 9.647, 8.533], [7.15, 6.618, 8.446], [6.222, 2.207, 5.651], [-0.016, 8.465, 15.066], [1.615, 9.495, 10.159], [7.487, 4.775, 5.379], [0.604, 3.731, 7.937], [3.409, 4.463, 6.371], [5.507, 8.925, 7.214], [6.265, 3.812, 5.937], [8.65, 4.406, 13.123], [2.169, 9.55, 13.603], [0.049, 7.833, 8.234], [7.703, 0.298, 12.556], [2.859, 7.511, 6.833], [0.066, 1.065, 10.795], [9.984, 9.557, 6.233], [6.211, 2.296, 11.984], [9.77, 0.587, 6.726], [8.59, 4.173, 20.387], [1.598, 9.424, 20.394], [6.841, 10.838, 20.872], [3.341, 1.778, 22.401], [8.215, 5.518, 16.594], [1.708, 9.646, 18.172], [1.497, 6.299, 18.08], [5.092, 2.925, 21.975], [1.998, 9.975, 16.166], [5.603, 9.109, 16.431], [3.346, 9.469, 22.352], [8.567, 9.856, 18.24], [5.085, 6.391, 16.848], [1.594, 6.702, 20.584], [6.844, 7.028, 22.396], [4.731, 1.182, 16.395], [6.842, 5.587, 20.871], [1.593, 4.174, 20.39], [0.353, 6.022, 16.339], [5.096, 4.171, 20.388], [3.342, 10.837, 20.876], [6.602, 3.051, 18.14], [8.592, 9.422, 20.39], [0.318, 4.09, 15.787], [-0.156, 7.028, 22.398], [5.091, 1.45, 20.586], [6.843, 1.779, 22.397], [10.26, 5.464, 18.786], [3.52, 5.99, 15.396], [2.928, 4.924, 13.774], [8.592, 2.925, 21.972], [3.344, 4.22, 22.346], [3.402, 5.606, 18.824], [1.595, 8.173, 21.976], [1.593, 1.452, 20.586], [-0.158, 1.78, 22.399], [3.345, 7.026, 22.397], [3.496, 10.67, 18.725], [2.559, 7.65, 15.247], [2.85, 7.983, 18.189], [-0.157, 10.839, 20.875], [3.343, 5.587, 20.87], [6.59, 5.748, 15.367], [8.214, 7.999, 17.973], [5.225, 1.44, 18.247], [4.274, 5.631, 12.28], [6.771, 5.54, 18.817], [4.758, 9.784, 12.406], [6.788, 10.677, 18.756], [5.094, 8.174, 21.972], [1.593, 2.925, 21.974], [-0.158, 9.47, 22.35], [5.064, 4.632, 18.169], [5.04, 6.371, 14.065], [1.672, 2.752, 15.165], [8.593, 1.449, 20.584], [9.39, 7.389, 16.434], [5.091, 9.422, 20.387], [3.569, 2.815, 16.009], [2.366, 4.779, 16.588], [5.094, 6.699, 20.582], [-0.098, 10.596, 18.692], [6.84, 9.471, 22.347], [4.99, 4.224, 15.917], [6.843, 4.222, 22.348], [7.555, 7.584, 15.27], [-0.16, 4.221, 22.345], [-0.157, 5.589, 20.872], [8.594, 8.174, 21.975], [8.594, 6.701, 20.584], [0.392, 8.073, 17.792], [8.437, 4.307, 18.235], [3.861, 1.938, 14.176], [2.824, 9.866, 11.7], [8.175, 9.945, 16.242], [9.995, 4.401, 14.039], [5.011, 8.158, 18.342], [3.903, 2.94, 18.06], [2.48, 2.93, 13.239], [6.359, 9.637, 14.125], [4.254, 10.247, 14.69], [9.653, 3.246, 17.096]]}, "run_times": ["melt and quench of 2 cells with the learned potential PET-MAD, 64 runs (154 atoms): 2,725 to 5,747 s each on 4 vCPUs (AMD EPYC, Intel Xeon).", "r²SCAN relaxation in VASP, 128 runs (154 atoms): 889 to 4,118 s each on 16 vCPUs (AMD EPYC, Intel Xeon).", "HSE06 single point in VASP, 4 runs (154 atoms): 1,072 to 1,148 s each on 16 vCPUs (AMD EPYC, Intel Xeon)."]}